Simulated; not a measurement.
{"formula": "Zr4SiC2", "space_group": "Cmcm", "property": "plasma frequency and Fermi velocity", "method": {"name": "r²SCAN", "program": "The DFT code and BoltzTraP2 26.3.1", "known_error": "In our tests on 28 metals, its plasma frequencies missed the measured ones by 13% in the median and were mostly too high, most of all in the magnets Fe and FeSn, at 1.7 and 2.6 times the measured."}, "notes": ["BoltzTraP2 interpolated the bands from 420 irreducible k-points. The sums over the Fermi surface are at 300 K, without spin–orbit coupling. The plasma frequency is Drude's, unscreened. All electrons are taken to have one mean free path λ, which isn't calculated. Correlations that make electrons heavier are left out."], "values": {"plasma_frequency_eV": 3.19, "rms_fermi_velocity_1e5_m_per_s": 3.74, "resistivity_times_mean_free_path_1e-16_ohm_m2": 19.1, "lowest_plasma_frequency_eV": 2.76, "highest_plasma_frequency_eV": 3.73, "resistivity_times_mean_free_path_along_best_axis_1e-16_ohm_m2": 14.2, "resistivity_times_mean_free_path_along_worst_axis_1e-16_ohm_m2": 25.8}, "structure": {"cell": {"a": 3.446, "b": 11.239, "c": 11.703}, "sites": [["Zr", "4a", 0, 0, 0], ["Zr", "4c", 0, 0.4285, 0.25], ["Zr", "8f", 0, 0.2646, 0.6089], ["Si", "4c", 0, 0.108, 0.25], ["C", "8f", 0, 0.3636, 0.0612]], "relaxed_in": "r²SCAN", "starting_structure": "a calculated one from the Alexandria database"}, "ground_state": {"method": "r²SCAN", "program": "dft", "energy_above_hull_meV_per_atom": 58, "magnetic_order": "none"}, "notes_on_the_results": {"notes": ["The plasma frequency is 3.73 eV along a, 3.00 along b and 2.76 along c, with a root mean square of 3.19. On their own k-mesh, these sums have 0.45 states per eV and atom at the Fermi level.", "The resistivity times λ is 14.2 × 10⁻¹⁶ Ω m² along a, 20.9 along b and 25.8 along c, with a harmonic mean of 19.1."]}, "run_times": {"this_property": ["r²SCAN single point with band energies, 5 runs (14 atoms, 192 k-points): from 10 s (bands at 68 k-points) to 33 s (bands at 420 k-points) on 16 vCPUs (AMD EPYC), summing to 1.7 min.", "BoltzTraP2, band interpolation and Boltzmann transport, 3 runs (14 atoms, 7 bands): from 3 s (68 irreducible k-points) to 4 s (420 irreducible k-points) on 4 vCPUs (AMD EPYC), summing to 11 s.", "Together these used 27 vCPU-minutes."]}}